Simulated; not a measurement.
{"formula": "W2MoMn5B2", "space_group": "P4/mbm", "property": "plasma frequency and Fermi velocity", "method": {"name": "r²SCAN", "program": "The DFT code and BoltzTraP2 26.3.1", "known_error": "In our tests on 28 metals, its plasma frequencies missed the measured ones by 13% in the median and were mostly too high, most of all in the magnets Fe and FeSn, at 1.7 and 2.6 times the measured."}, "notes": ["BoltzTraP2 interpolated the bands from 656 irreducible k-points. The sums over the Fermi surface are at 300 K, without spin–orbit coupling, averaged over magnetic domains. The plasma frequency is Drude's, unscreened. All electrons are taken to have one mean free path λ, which isn't calculated. Correlations that make electrons heavier are left out.", "These are the figures of the magnetic order that is given, and can change much with that order.", "The remaining notes are on the crystal's structure and ground state.", "r²SCAN can give a metal moments that are too large, or that the real one lacks, and can choose the wrong order."], "caution": "The crystal's structure or ground state is in some doubt; see the notes after the results.", "values": {"plasma_frequency_eV": 2.43, "rms_fermi_velocity_1e5_m_per_s": 2.12, "resistivity_times_mean_free_path_1e-16_ohm_m2": 19.3, "lowest_plasma_frequency_eV": 1.82, "highest_plasma_frequency_eV": 3.33, "resistivity_times_mean_free_path_along_best_axis_1e-16_ohm_m2": 10.9, "resistivity_times_mean_free_path_along_worst_axis_1e-16_ohm_m2": 31.5}, "structure": {"cell": {"a": 8.534, "c": 3.153}, "sites": [["W", "4g", 0.1723, 0.6723, 0], ["Mo", "2a", 0, 0, 0], ["Mn", "2c", 0, 0.5, 0.5], ["Mn", "8j", 0.0686, 0.2164, 0.5], ["B", "4g", 0.3823, 0.8823, 0]], "relaxed_in": "r²SCAN", "starting_structure": "a calculated one from the Alexandria database"}, "ground_state": {"method": "r²SCAN", "program": "dft", "energy_above_hull_meV_per_atom": 171, "magnetic_order": "antiferromagnetic", "kind_of_order_is_decided_in_this_method": false}, "notes_on_the_results": {"notes": ["The plasma frequency is 1.82 eV in the ab plane and 3.33 along c, with a root mean square of 2.43. On their own k-mesh, these sums have 0.58 states per eV and atom at the Fermi level.", "The resistivity times λ is 31.5 × 10⁻¹⁶ Ω m² in the ab plane and 10.9 along c, with a harmonic mean of 19.3.", "The remaining notes are on the crystal's structure and ground state.", "The magnetic order is undecided, since the lowest states are too close to rank with confidence."]}, "run_times": {"this_property": ["r²SCAN single point with band energies, 6 runs (20 atoms, 352 k-points, spin-polarised): from 46 s (bands at 328 k-points) to 2.8 min (bands at 320 k-points) on 16 vCPUs, summing to 10 min.", "BoltzTraP2, band interpolation and Boltzmann transport, 3 runs (20 atoms): from 5 s (24 bands, 100 irreducible k-points) to 9 s (28 bands, 656 irreducible k-points) on 4 vCPUs (AMD EPYC), summing to 20 s.", "Together these used 2.7 vCPU-hours."]}}